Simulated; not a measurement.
{"formula": "V2S", "space_group": "P4/nmm", "property": "electric field gradients and quadrupole couplings", "method": {"name": "r²SCAN+rVV10", "program": "dft", "known_error": "In our tests on 74 crystals, none a known magnet or with a U, 83 quadrupole couplings lay typically 10% from the measured ones, but small ones can be far off, and in four salts with nearly degenerate d orbitals Fe's Mössbauer splittings were mostly 1.6 to 3 times too large."}, "notes": ["The gradients are for atoms at rest. Vzz is the tensor's principal value of largest size. A coupling is the size of eQVzz/h, for the isotope's tabulated quadrupole moment Q (Stone, IAEA, INDC(NDS)-0833, 2021). A site's number counts its element's sites in the structure's order.", "The gradients are those of the magnetic state, whose order, uneven filling of the orbitals or slight distortion can give a site a gradient or an asymmetry that the structure's symmetry forbids. Where it makes a site's atoms differ, the largest is given. An NQR line leaves out the hyperfine field of that order, which would split it."], "caution": "Some of these results are doubtful; see the notes after them.", "structure": {"origin_choice": 2, "cell": {"a": 3.075, "c": 9.043}, "sites": [["V", "2c", 0.25, 0.25, 0.0757], ["V", "2c", 0.25, 0.25, 0.7545], ["S", "2c", 0.25, 0.25, 0.3511]], "relaxed_in": "r²SCAN+rVV10", "starting_structure": "a guess, made by putting other elements into a structure that a learned potential had relaxed, and scaling its cell"}, "values": {"sites": {"V1": {"Vzz_1e21_V_per_m2": 1.65, "asymmetry": 0.0, "Vzz_axis": "along c (towards a neighbouring S)", "isotope": "51V", "quadrupole_coupling_size_MHz": 2.07, "highest_NQR_line_MHz": 0.443}, "V2": {"Vzz_1e21_V_per_m2": -0.66, "asymmetry": 0.0, "Vzz_axis": "along c", "isotope": "51V", "quadrupole_coupling_size_MHz": 0.825, "highest_NQR_line_MHz": 0.177}, "S": {"Vzz_1e21_V_per_m2": 1.0, "asymmetry": 0.0, "isotope": "33S", "quadrupole_coupling_size_MHz": 1.68, "highest_NQR_line_MHz": 0.84}}}, "ground_state": {"method": "r²SCAN+rVV10", "program": "dft", "energy_above_hull_meV_per_atom": 151, "magnetic_order": "antiferromagnetic", "kind_of_order_is_decided_in_this_method": false}, "notes_on_the_results": {"notes": ["By Löwdin's projections, V1's d orbitals hold 3.98 electrons, and dxy + dx²−y² − (dxz + dyz)/2 − dz² is +0.03, with z along the axis of Vzz; V2's d orbitals hold 4.00 electrons, and dxy + dx²−y² − (dxz + dyz)/2 − dz² is −0.18, with z along the axis of Vzz. These counts move charge from anions to cations, so they compare only between sites with like neighbours, and to about 0.03 electron. A positive imbalance makes Vzz more positive, but uneven p orbitals, which aren't counted, often outweigh it.", "At S, a coarser mesh of k-points may change the gradient by up to a quarter, or by 0.04 × 10²¹ V/m² where it is small.", "The remaining notes are on the crystal's structure and ground state.", "The magnetic order is undecided, since the lowest states are too close to rank with confidence. DFT often gives a metal weak moments that the real one lacks, so this one's may not be real."]}, "run_times": {"this_property": ["r²SCAN+rVV10 single point with electric field gradients, 2 runs (12 atoms, spin-polarised): 17 s (512 k-points) and 44 s (1,156 k-points) on 16 vCPUs (AMD EPYC).", "r²SCAN+rVV10 single point (12 atoms, 512 k-points, spin-polarised): 28 s on 16 vCPUs (AMD EPYC).", "Together these used 24 vCPU-minutes."]}}